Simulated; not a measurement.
{"formula": "Ba2V2O7", "space_group": "P-1", "property": "Seebeck coefficient against doping and temperature", "of": {"carriers": "holes"}, "method": {"name": "Boltzmann equation at a constant relaxation time, on r²SCAN's bands with spin–orbit coupling", "program": "The DFT code and BoltzTraP2 26.3.1", "known_error": "In our only tests with gaps over 1 eV in r²SCAN, on three oxides and TiCoSb, whose gaps reach 2.2 eV, it fell short of all 14 measured coefficients, typically by a third. Our checks add no k-points between the lines that a note describes, so a value can occasionally be off by several times what they show, above all where many bands cross near an edge, as in a supercell."}, "notes": ["Each mass is that of one parabolic band with as many holes and the same conductivity or Seebeck coefficient.", "The values without an axis are for grains of all orientations side by side. In so low a symmetry the axes are the conductivity's principal ones, which are found anew at each doping and temperature.", "While one sign of carrier conducts, the coefficient depends on how the relaxation time changes with energy, and not on its length. The second set of values has scattering in proportion to the density of states, which in doped crystals missed measurements by more, nearly always falling short, and sometimes had the wrong sign.", "The highest power factor is sought among the dopings of 10¹⁷ to 10²¹ per cm³ that give the coefficient the carriers' own sign, and leave the Fermi level within 0.5 eV of the gap.", "Doping only moves the Fermi level in the static crystal's bands, which is crude at 10²¹ per cm³. Phonon drag and polarons are left out, and whether the crystal can be so doped or so heated isn't calculated.", "The remaining notes are on the crystal's structure and ground state.", "In our tests on thirteen oxides of pentavalent V, the gap in r²SCAN was from 13% narrower than the measured one to 30% wider, and more often wider."], "caution": "Some of these results are doubtful; see the notes after them.", "structure": {"cell": {"a": 7.336, "b": 7.344, "c": 13.572, "alpha": 80.76, "beta": 87.63, "gamma": 89.63}, "sites": [["Ba", "2i", 0.0862, 0.3308, 0.1575], ["Ba", "2i", 0.2289, 0.741, 0.3449], ["Ba", "2i", 0.3304, 0.2844, 0.8581], ["Ba", "2i", 0.3605, 0.8702, 0.6417], ["V", "2i", 0.1575, 0.8092, 0.0841], ["V", "2i", 0.1719, 0.1961, 0.4134], ["V", "2i", 0.2301, 0.401, 0.6035], ["V", "2i", 0.4331, 0.8027, 0.8943], ["O", "2i", 0.0049, 0.3233, 0.9541], ["O", "2i", 0.0076, 0.1195, 0.3478], ["O", "2i", 0.0563, 0.9516, 0.1535], ["O", "2i", 0.091, 0.2854, 0.5248], ["O", "2i", 0.0937, 0.4421, 0.7008], ["O", "2i", 0.2911, 0.6627, 0.1585], ["O", "2i", 0.2951, 0.3525, 0.3357], ["O", "2i", 0.2977, 0.9229, 0.9782], ["O", "2i", 0.2992, 0.6676, 0.8362], ["O", "2i", 0.3145, 0.0166, 0.4474], ["O", "2i", 0.3133, 0.5977, 0.5392], ["O", "2i", 0.3974, 0.2601, 0.6536], ["O", "2i", 0.3973, 0.3172, 0.0476], ["O", "2i", 0.4801, 0.033, 0.1957]], "relaxed_in": "r²SCAN", "starting_structure": "a calculated one from the Materials Project"}, "values": {"net_doping_per_cm3": [1e+18, 1e+19, 1e+20, 1e+21], "seebeck_coefficient_microvolt_per_K": {"300 K": [735, 536, 338, 140], "600 K": [788, 589, 391, 191], "900 K": [821, 623, 424, 226]}, "seebeck_coefficient_with_scattering_by_density_of_states_microvolt_per_K": {"300 K": [720, 522, 323, 124], "600 K": [781, 582, 384, 186], "900 K": [820, 622, 424, 227]}, "seebeck_coefficient_by_axis_microvolt_per_K": {"best conducting": {"300 K": [717, 518, 319, 119], "600 K": [775, 576, 378, 180], "900 K": [814, 615, 417, 219]}, "second": {"300 K": [760, 561, 362, 160], "600 K": [799, 601, 402, 201], "900 K": [826, 627, 429, null]}, "third": {"300 K": [null, null, null, null], "600 K": [null, null, null, null], "900 K": [null, null, null, null]}}, "conductivity_over_relaxation_time_1e18_per_ohm_m_s": {"300 K": [0.0013, 0.013, 0.13, 1.0], "600 K": [0.0007, 0.0069, 0.069, 0.61], "900 K": [0.00048, 0.0048, 0.047, null]}, "conductivity_over_relaxation_time_by_axis_1e18_per_ohm_m_s": {"best conducting": {"300 K": [0.0022, 0.022, 0.21, 1.6], "600 K": [0.0011, 0.011, 0.1, 0.89], "900 K": [0.00069, 0.0069, 0.068, 0.62]}, "second": {"300 K": [0.0011, 0.011, 0.11, 0.99], "600 K": [0.00068, 0.0068, 0.068, 0.62], "900 K": [0.00049, 0.0049, 0.048, null]}, "third": {"300 K": [null, null, null, null], "600 K": [null, null, null, null], "900 K": [null, null, null, null]}}, "fermi_level_below_the_valence_band_top_eV": {"300 K": [-0.18, -0.12, -0.06, 0.01], "600 K": [-0.41, -0.29, -0.17, -0.04], "900 K": [-0.65, -0.47, -0.29, -0.1]}, "conductivity_mass_in_electron_masses": {"300 K": [22, 22, 23, 27], "600 K": [41, 41, 41, 46], "900 K": [59, 59, 60, null]}, "seebeck_mass_in_electron_masses": {"300 K": [6.5, 6.5, 6.4, 5.5], "600 K": [4.9, 4.9, 4.8, 4.5], "900 K": [4.2, 4.2, 4.2, 4.0]}, "highest_power_factor_over_relaxation_time_1e10_W_per_m_K2_s": {"300 K": 2.3, "600 K": 2.2, "900 K": null}, "doping_at_that_power_factor_per_cm3": {"300 K": 5e+20, "600 K": 9e+20, "900 K": null}, "seebeck_coefficient_at_that_power_factor_microvolt_per_K": {"300 K": 196, "600 K": 198, "900 K": null}, "gap_of_these_bands_eV": 3.92}, "ground_state": {"method": "r²SCAN", "program": "dft", "energy_above_hull_meV_per_atom": 0, "magnetic_order": "none"}, "notes_on_the_results": {"notes": ["The holes are so heavy that they may hop rather than move in bands, which the calculation assumes.", "The bands have a gap of 3.92 eV, against a gap of 3.92 eV without spin–orbit coupling.", "The sums count the calculated bands' states within 1.2 eV of the band edges, with BoltzTraP2's limit on the Fermi function's argument (fd._FD_XMAX) set to 60. For the second set, our script finds the mean squared velocity at each energy in bins of 0.005 meV, on up to eight randomly shifted k-meshes.", "BoltzTraP2 interpolated the bands from 242 k-points that symmetry leaves distinct, and misses further points near the edges by about 2 meV. The crystal's lattice planes lie up to 13.4 Å apart, so each k-point near a band edge was put on a line of 16 across the zone, at right angles to those planes. As a check, the sums were repeated with lines of half as many, and with a Fourier series that is smoother from one line to the next, each time with other random shifts. That changes the given tables of Seebeck coefficients and conductivities by 5% or less, with a coefficient's size taken as at least 86 μV/K and at most 500. Any that it changes by over 5%, or doesn't give, is null, as is an axis's coefficient wherever its conductivity is. So is any mass or power factor that rests on one, or itself changes by over 10%, or whose best doping isn't settled.", "The remaining notes are on the crystal's structure and ground state.", "Learned potentials relaxed some other structures of this formula and put them higher, and DFT didn't calculate them, so one may still be lower."]}, "run_times": {"this_property": ["r²SCAN+SOC single point with band energies, 2 runs (44 atoms, 18 k-points): 78 s (bands at 31 k-points) and 96 s (bands at 40 k-points) on 16 vCPUs (AMD EPYC).", "r²SCAN+SOC single point with band energies, 2 runs (44 atoms, 18 k-points): 4.3 min (bands at 109 k-points) and 15 min (bands at 108 k-points) on 16 vCPUs (Intel Xeon).", "BoltzTraP2, band interpolation and Boltzmann transport, 3 runs (44 atoms, 45 bands): from 60 s (122 irreducible k-points) to 77 s (242 irreducible k-points) on 4 vCPUs (AMD EPYC), summing to 3.5 min.", "Together these used 6.1 vCPU-hours."]}}